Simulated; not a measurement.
{"formula": "Lu2ZrO5", "space_group": "Cmcm", "property": "Raman spectrum", "method": {"name": "harmonic modes at Γ, from force constants, Born charges and Raman tensors by perturbation theory in r²SCAN, with Placzek's formula for a powder's areas at 532 nm and 300 K, off resonance", "program": "The DFT code, with our own scripts for the modes, their symmetries and their areas", "known_error": "In our tests on 40 insulators, half of 110 measured Raman lines were met within 1.4%, and nine in ten within 7%; the line of largest area was the one that is measured strongest in 8 of 10 crystals (whose spectra we took from memory), and no efficiency was set against a measured one."}, "notes": ["Strongest means of largest area. Widths aren't calculated, and a narrow line may stand taller.", "Only a few kinds of bond are examined in naming a mode's motion, so it may also stretch others.", "The remaining notes are on the crystal's structure and ground state.", "The gap in r²SCAN is typically 20 to 30% too narrow, by our tests."], "caution": "Some of these results are doubtful; see the notes after them.", "structure": {"cell": {"a": 4.059, "b": 10.937, "c": 10.772}, "sites": [["Lu", "8f", 0, 0.1397, 0.0641], ["Zr", "4c", 0, 0.8201, 0.25], ["O", "4c", 0, 0.2556, 0.25], ["O", "8f", 0, 0.0481, 0.6182], ["O", "8f", 0, 0.2948, 0.5828]], "relaxed_in": "r²SCAN", "starting_structure": "a calculated one, made by putting other elements into a structure from the Materials Project or the Crystallography Open Database and relaxing it with the learned potential PET-OMat"}, "values": {"lines_allowed_by_symmetry": 24, "strongest_line_cm-1": 581, "strongest_line_percent_of_area": 17, "strongest_line_efficiency_1e-9_per_cm_per_sr": 61, "total_efficiency_1e-9_per_cm_per_sr": 350, "lines": [{"frequency_cm-1": 91, "symmetry": "B1g", "area_percent_of_strongest": 8, "kinetic_energy_and_motion": "Lu 48%, Zr 41%"}, {"frequency_cm-1": 109, "symmetry": "B2g", "area_percent_of_strongest": 6, "kinetic_energy_and_motion": "O 53%, Lu 47%"}, {"frequency_cm-1": 112, "symmetry": "Ag", "area_percent_of_strongest": 11, "kinetic_energy_and_motion": "Lu 48%, Zr 42%"}, {"frequency_cm-1": 115, "symmetry": "B3g", "area_percent_of_strongest": 5, "kinetic_energy_and_motion": "Lu 95%"}, {"frequency_cm-1": 134, "symmetry": "B1g", "area_percent_of_strongest": 65, "kinetic_energy_and_motion": "Lu 42%, O 29%, Zr 29%"}, {"frequency_cm-1": 136, "symmetry": "B2g", "area_percent_of_strongest": "<1", "kinetic_energy_and_motion": "Lu 51%, O 49%"}, {"frequency_cm-1": 139, "symmetry": "Ag", "area_percent_of_strongest": 16, "kinetic_energy_and_motion": "Lu 98%"}, {"frequency_cm-1": 181, "symmetry": "B3g", "area_percent_of_strongest": 11, "kinetic_energy_and_motion": "Lu 92%"}, {"frequency_cm-1": 190, "symmetry": "B1g", "area_percent_of_strongest": 61, "kinetic_energy_and_motion": "O 68%, Zr 27%"}, {"frequency_cm-1": 218, "symmetry": "B3g", "area_percent_of_strongest": 4, "kinetic_energy_and_motion": "Zr 69%, O 23%"}, {"frequency_cm-1": 241, "symmetry": "Ag", "area_percent_of_strongest": 38, "kinetic_energy_and_motion": "Lu 48%, Zr 31%, O 22%"}, {"frequency_cm-1": 342, "symmetry": "Ag", "area_percent_of_strongest": 16, "kinetic_energy_and_motion": "O 82%"}, {"frequency_cm-1": 356, "symmetry": "B3g", "area_percent_of_strongest": 14, "kinetic_energy_and_motion": "O 95%; stretches Lu–O"}, {"frequency_cm-1": 394, "symmetry": "B3g", "area_percent_of_strongest": "<1", "kinetic_energy_and_motion": "O 98%; stretches Lu–O"}, {"frequency_cm-1": 395, "symmetry": "Ag", "area_percent_of_strongest": 28, "kinetic_energy_and_motion": "O 88%; stretches Zr–O and Lu–O"}, {"frequency_cm-1": 426, "symmetry": "Ag", "area_percent_of_strongest": 12, "kinetic_energy_and_motion": "O 100%"}, {"frequency_cm-1": 429, "symmetry": "B1g", "area_percent_of_strongest": 14, "kinetic_energy_and_motion": "O 94%; stretches Zr–O"}, {"frequency_cm-1": 461, "symmetry": "B3g", "area_percent_of_strongest": 27, "kinetic_energy_and_motion": "O 97%; stretches Zr–O"}, {"frequency_cm-1": 479, "symmetry": "B3g", "area_percent_of_strongest": "<1", "kinetic_energy_and_motion": "O 91%; stretches Lu–O"}, {"frequency_cm-1": 483, "symmetry": "Ag", "area_percent_of_strongest": 49, "kinetic_energy_and_motion": "O 99%; stretches Lu–O"}, {"frequency_cm-1": 552, "symmetry": "B2g", "area_percent_of_strongest": 10, "kinetic_energy_and_motion": "O 98%; stretches Lu–O"}, {"frequency_cm-1": 581, "symmetry": "B1g", "area_percent_of_strongest": 100, "kinetic_energy_and_motion": "O 99%; stretches Lu–O"}, {"frequency_cm-1": 714, "symmetry": "B3g", "area_percent_of_strongest": "<1", "kinetic_energy_and_motion": "O 90%; stretches Zr–O and Lu–O"}, {"frequency_cm-1": 721, "symmetry": "Ag", "area_percent_of_strongest": 78, "kinetic_energy_and_motion": "O 98%; stretches Zr–O and Lu–O"}], "optical_modes_by_where_symmetry_allows_them": {"Raman": "8Ag + 5B1g + 3B2g + 8B3g", "infrared": "7B1u + 7B2u + 4B3u", "neither Raman nor infrared": "3Au"}, "mean_electronic_permittivity": 3.71}, "ground_state": {"method": "r²SCAN", "program": "dft", "energy_above_hull_meV_per_atom": 37, "magnetic_order": "none"}, "notes_on_the_results": {"notes": ["The line at 721 cm⁻¹ is 78% as strong as the strongest, so the calculation's error could make them change places.", "In the vibration at 581 cm⁻¹, with the largest move of an atom taken as 0.1 Å, the first-order changes of length include −0.08 to +0.08 Å for Zr–O (2.02 to 2.20 Å long, and changing most at 2.15) and −0.10 to +0.10 Å for Lu–O (2.13 to 2.37 Å long, and changing most at 2.16).", "For the three strongest lines, the sites with at least 15% of the kinetic energy are: O3 (76%) and O1 (23%) in the B1g line at 581 cm⁻¹; O2 (87%) in the Ag line at 721 cm⁻¹; Lu (42%), Zr (29%) and O2 (28%) in the B1g line at 134 cm⁻¹. An element's sites are numbered in the structure's order.", "A separate calculation of its harmonic spectrum, by frozen waves, found no imaginary mode at its own wavevectors."]}, "run_times": {"this_property": ["r²SCAN DFPT Γ-point phonons, permittivity and Born charges with their ground state (16 atoms, 48 k-points, further k-points of its own for the field's response): 3.4 min on 4 vCPUs (Intel Xeon Platinum 8488C).", "r²SCAN DFPT Raman tensors and χ⁽²⁾ with their ground state (16 atoms, 12 k-points, 48-point k-mesh for the density and further k-points of its own for the field's response): 6 s on one H100 GPU.", "Together these used 14 vCPU-minutes and 6 s of an H100."]}}